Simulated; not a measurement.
{"material": "TiRu on 4H-SiC(000-1)", "family": "contacts to silicon carbide", "design": {"semiconductor": "4H-SiC", "face": "(000-1)", "contact": "TiRu"}, "name": "TiRu on 4H-SiC(000-1)", "semiconductor": "4H-SiC", "semiconductor_face": "(000-1)", "contact": "TiRu", "contact_structure": "relaxed from COD 1537946", "contact_space_group": "Pm-3m", "spin": "none, so any magnetic order is left out", "terminating_element": null, "segregated_element": null, "method": "Periodic cells of alternating semiconductor and contact, each with two interfaces and its own orientation of the contact, which takes the strain. The learned potential PET-MAD chose each cell's endings and arrangement. Our DFT code then relaxed all but the semiconductor's middle in r²SCAN (PAW, 480 eV). A barrier joins r²SCAN's Fermi level to the bulk's HSE06 band edges through the electrostatic potential in that middle, with spin–orbit coupling in the valence edge. It is the named face's, and the interface energy is the mean of that face's and the opposite one's. The interface energy is against the bulk semiconductor and the strained contact, whose strain energy is the learned potential's, at the chemical potentials given, which are in the middle of any range that is left free, and against the pure element for any added atoms. That with no reservoir has each cell at the potentials that favour it least, of those that the two crystals allow. A relaxation has settled once its forces are under 0.12 eV/Å and the next step promises under 0.03 eV, or once they are under 0.35 eV/Å and two steps have gained under 0.03 eV.", "check_against_measurements": {"summary": "This method failed its comparison with measurements on such contacts. Against 8 published barriers of cleanly laid or reacted contacts on bare 6H-SiC, it was 0.39 eV off (root mean square), and 0.18 eV too high on average. Seven more, on oxygen-covered 3C-SiC, were 0.71 eV too low. Over all 15, the difference between two contacts was 0.51 eV off, which is worse than the 0.41 eV of predicting none, and had the right sign in only 12 of 23 pairs that differ by 0.2 eV or more. Most compounds, and interface energies, are unchecked. The calculated gaps are 0.11 to 0.14 eV under the measured ones in Hara's thesis (Kyoto University). So these values are this method's, and aren't known to be a real contact's.", "properties": {}}, "notes": ["with one cell, the barrier is that of the arrangement found, and another search could give a different one", "on this polar face the barrier is rough, as the potential's slope in the semiconductor's middle is followed in a straight line to the face", "every interface is clean and at 0 K; the search lets the outer 3 to 4 Å of each crystal mix, which for a reactive metal can take up most or all of the contact, as that may be only 11 Å thick", "the search is short and can miss the lowest arrangement, and the barriers have no image lowering or band bending", "the k-mesh is shifted to leave out the zone's centre, so states at a band's very edge aren't sampled; a negative barrier means that the Fermi level lies in the band, and its size is rough", "VASP supplied the band edges' small steps from the k-mesh to the true extrema, and the spin–orbit shift", "the search could add or remove outer atoms, so the element that meets the contact needn't be the one that usually ends this face"], "electron_barrier_eV": 1.59, "hole_barrier_eV": 1.55, "hse06_band_gap_eV": 3.14, "interface_energy_J_per_m2": 2.51, "interface_energy_with_no_reservoir_J_per_m2": 2.63, "values_are": "means over the cells", "cells_without_a_result": 0, "barrier_standard_error_eV": 0.27, "barrier_standard_error_is": "from the 0.27 eV by which such a contact's cells usually scatter", "chemical_potentials_against_the_elements_eV": {"Si": -0.36, "C": -0.36, "Ti": -0.85, "Ru": -0.85}, "cells": [{"contact_face": "(111)", "contact_strains_percent": [6.4, 6.4], "area_angstrom2": 73.7, "formula": "C69Ru28Si72Ti28", "electron_barrier_eV": 1.59, "hole_barrier_eV": 1.55, "interface_energy_J_per_m2": 2.51, "rough_electron_barrier_at_the_opposite_face_eV": 0.86, "k_mesh": [4, 4, 1], "largest_force_eV_per_angstrom": 0.078, "relaxation_settled": true, "thickest_mixed_layer_angstrom": 0.0, "contact_atoms": 56, "contact_atoms_over_3.6_angstrom_from_the_semiconductors": 32, "structure_from_the_learned_potential": {"lattice_angstrom": [[9.227, 0.0, 0.0], [4.614, 7.991, 0.0], [2.004, -3.276, 32.021]], "species": ["Ru", "Ru", "Ru", "Ru", "Ti", "Ti", "Ti", "Ti", "Ru", "Ru", "Ru", "Ru", "Ti", "Ti", "Ti", "Ti", "C", "C", "C", "C", "C", "C", "Si", "C", "C", "C", "Si", "Si", "Si", "Si", "Si", "Si", "Si", "C", "C", "C", "C", "C", "C", "Si", "Si", "Si", "Si", "Si", "Si", "Si", "Si", "Si", "Si", "C", "C", "C", "C", "C", "C", "C", "C", "C", "Si", "Si", "Si", "Si", "Si", "Si", "Si", "Si", "Si", "C", "C", "C", "C", "C", "C", "C", "C", "C", "Si", "Si", "Si", "Si", "Si", "Si", "Si", "Si", "Si", "C", "C", "C", "C", "C", "C", "C", "C", "C", "Si", "Si", "Si", "Si", "Si", "Si", "Si", "Si", "Si", "C", "C", "C", "C", "C", "C", "C", "C", "C", "Si", "Si", "Si", "Si", "Si", "Si", "Si", "Si", "Si", "C", "C", "C", "C", "C", "C", "C", "C", "C", "Si", "Si", "Si", "Si", "Si", "Si", "Si", "Si", "Si", "C", "C", "C", "C", "C", "C", "C", "C", "C", "Si", "Si", "Si", "Si", "Si", "Si", "Si", "Si", "Si", "Ru", "Ru", "Ru", "Ru", "Ti", "Ti", "Ti", "Ti", "Ru", "Ru", "Ru", "Ru", "Ti", "Ti", "Ti", "Ti", "Ru", "Ru", "Ru", "Ru", "Ti", "Ti", "Ti", "Ti", "Ru", "Ru", "Ru", "Ru", "Ti", "Ti", "Ti", "Ti", "Ru", "Ru", "Ru", "Ru", "Ti", "Ti", "Ti", "Ti"], "cartesian_positions_angstrom": [[3.079, 0.929, -12.49], [10.026, 4.873, -12.494], [5.356, 4.871, -12.49], [7.69, 0.894, -12.54], [5.444, 7.52, -11.594], [9.942, 7.518, -11.591], [7.694, 3.63, -11.585], [3.078, 3.559, -11.439], [7.692, 6.224, -10.896], [9.966, 2.205, -10.863], [5.42, 2.204, -10.861], [12.307, 6.256, -10.866], [3.079, 0.762, -10.073], [9.897, 4.952, -10.075], [5.5, 4.956, -10.073], [7.694, 0.893, -10.052], [6.924, 3.177, -9.645], [8.455, 3.173, -9.644], [4.672, 7.079, -9.645], [0.826, 0.412, -9.646], [10.706, 7.074, -9.646], [5.326, 0.41, -9.644], [3.078, 3.552, -8.256], [10.738, 4.457, -7.531], [3.076, 1.744, -7.528], [4.643, 4.458, -7.531], [9.108, 3.488, -7.868], [1.422, 0.817, -7.866], [10.762, 6.354, -7.867], [4.731, 0.816, -7.866], [4.619, 6.355, -7.868], [6.274, 3.49, -7.868], [7.689, 6.218, -8.009], [7.691, 4.469, -7.187], [9.205, 7.09, -7.186], [6.176, 7.091, -7.186], [6.13, 1.792, -7.131], [12.303, 7.08, -7.13], [9.25, 1.791, -7.129], [7.69, 0.891, -7.624], [6.139, 1.786, -5.284], [7.69, 4.464, -5.328], [9.209, 7.094, -5.328], [9.241, 1.785, -5.282], [10.758, 4.445, -5.452], [12.304, 7.089, -5.283], [3.076, 1.77, -5.451], [4.62, 4.445, -5.451], [6.171, 7.094, -5.328], [7.69, 0.889, -4.689], [9.241, 3.572, -4.732], [10.756, 6.196, -4.731], [1.561, 0.891, -4.732], [3.076, 3.553, -4.842], [4.623, 6.196, -4.732], [4.591, 0.892, -4.732], [6.138, 3.572, -4.732], [7.69, 6.217, -4.688], [7.69, 0.888, -2.832], [9.227, 3.552, -2.832], [10.765, 6.215, -2.832], [1.538, 0.888, -2.832], [3.076, 3.552, -2.832], [4.614, 6.215, -2.832], [4.614, 0.888, -2.832], [6.152, 3.552, -2.832], [7.69, 6.215, -2.832], [0.0, 0.0, -2.209], [1.538, 2.664, -2.209], [3.076, 5.327, -2.209], [3.076, 0.0, -2.209], [4.614, 2.664, -2.209], [6.152, 5.327, -2.209], [6.152, 0.0, -2.209], [7.69, 2.664, -2.209], [9.227, 5.327, -2.209], [0.0, 0.0, -0.315], [1.538, 2.664, -0.315], [3.076, 5.327, -0.315], [3.076, 0.0, -0.315], [4.614, 2.664, -0.315], [6.152, 5.327, -0.315], [6.152, 0.0, -0.315], [7.69, 2.664, -0.315], [9.227, 5.327, -0.315], [7.69, 0.888, 0.315], [9.227, 3.552, 0.315], [10.765, 6.215, 0.315], [1.538, 0.888, 0.315], [3.076, 3.552, 0.315], [4.614, 6.215, 0.315], [4.614, 0.888, 0.315], [6.152, 3.552, 0.315], [7.69, 6.215, 0.315], [7.69, 0.888, 2.203], [9.227, 3.552, 2.203], [10.765, 6.215, 2.203], [1.538, 0.888, 2.203], [3.076, 3.552, 2.203], [4.614, 6.215, 2.203], [4.614, 0.888, 2.203], [6.152, 3.552, 2.203], [7.69, 6.215, 2.203], [6.152, 1.776, 2.826], [7.69, 4.44, 2.826], [9.227, 7.103, 2.826], [9.227, 1.776, 2.826], [10.765, 4.44, 2.826], [12.303, 7.103, 2.826], [3.076, 1.776, 2.826], [4.614, 4.44, 2.826], [6.152, 7.103, 2.826], [6.172, 1.769, 4.716], [7.684, 4.436, 4.711], [9.228, 7.086, 4.715], [9.229, 1.77, 4.733], [10.751, 4.448, 4.716], [12.301, 7.102, 4.753], [3.072, 1.773, 4.707], [4.618, 4.459, 4.716], [6.148, 7.106, 4.733], [7.707, 0.88, 5.408], [9.214, 3.554, 5.352], [10.755, 6.208, 5.403], [1.536, 0.886, 5.378], [3.073, 3.567, 5.288], [4.616, 6.233, 5.405], [4.626, 0.877, 5.288], [6.148, 3.549, 5.334], [7.686, 6.203, 5.351], [4.642, 0.864, 7.136], [3.072, 3.585, 7.136], [6.128, 3.537, 7.208], [7.675, 6.194, 7.237], [9.202, 3.547, 7.238], [1.554, 0.895, 7.288], [10.755, 6.206, 7.333], [4.62, 6.25, 7.338], [7.726, 0.874, 7.343], [4.567, 2.634, 7.715], [10.782, 2.702, 7.777], [7.733, 7.984, 7.778], [6.13, 5.3, 7.866], [7.654, 2.658, 7.869], [6.159, 0.022, 7.888], [3.101, 5.318, 7.89], [9.188, 5.303, 7.939], [0.064, 0.032, 8.08], [4.146, 2.394, 9.502], [1.852, 3.004, 9.587], [3.532, 0.108, 9.588], [6.281, 5.046, 9.738], [7.503, 2.931, 9.74], [8.706, 5.035, 9.795], [5.911, 0.088, 9.806], [3.045, 5.068, 9.815], [0.167, 0.064, 10.162], [5.416, 3.148, 11.136], [7.226, 6.762, 11.156], [9.462, 2.911, 11.159], [12.054, 6.964, 11.215], [2.707, 1.576, 11.747], [7.376, 1.56, 11.917], [5.029, 5.622, 11.924], [9.761, 5.649, 11.978], [5.034, 0.296, 12.707], [0.476, 0.29, 12.707], [2.763, 4.23, 12.705], [7.439, 4.309, 12.85], [5.066, 2.936, 13.572], [9.696, 2.942, 13.593], [7.385, 6.945, 13.6], [12.012, 6.946, 13.634], [5.057, 5.622, 14.45], [2.762, 1.606, 14.395], [9.734, 5.631, 14.446], [7.388, 1.586, 14.449], [5.075, 0.29, 15.243], [7.386, 4.278, 15.237], [0.473, 0.285, 15.282], [2.779, 4.267, 15.237], [12.0, 6.943, 16.157], [9.702, 2.944, 16.127], [7.394, 6.949, 16.137], [5.074, 2.936, 16.121], [2.792, 1.609, 16.943], [5.079, 5.607, 16.983], [7.371, 1.606, 16.961], [9.701, 5.628, 16.963], [5.082, 0.284, 17.872], [7.398, 4.271, 17.829], [0.47, 0.293, 17.823], [2.768, 4.269, 17.818], [9.696, 2.948, 18.639], [12.004, 6.941, 18.705], [5.081, 2.948, 18.697], [7.387, 6.941, 18.7]]}, "structure_relaxed_in_r2scan": {"lattice_angstrom": [[9.227, 0.0, 0.0], [4.614, 7.991, 0.0], [2.037, -3.264, 31.992]], "species": ["Ru", "Ru", "Ru", "Ru", "Ti", "Ti", "Ti", "Ti", "Ru", "Ru", "Ru", "Ru", "Ti", "Ti", "Ti", "Ti", "C", "C", "C", "C", "C", "C", "Si", "C", "C", "C", "Si", "Si", "Si", "Si", "Si", "Si", "Si", "C", "C", "C", "C", "C", "C", "Si", "Si", "Si", "Si", "Si", "Si", "Si", "Si", "Si", "Si", "C", "C", "C", "C", "C", "C", "C", "C", "C", "Si", "Si", "Si", "Si", "Si", "Si", "Si", "Si", "Si", "C", "C", "C", "C", "C", "C", "C", "C", "C", "Si", "Si", "Si", "Si", "Si", "Si", "Si", "Si", "Si", "C", "C", "C", "C", "C", "C", "C", "C", "C", "Si", "Si", "Si", "Si", "Si", "Si", "Si", "Si", "Si", "C", "C", "C", "C", "C", "C", "C", "C", "C", "Si", "Si", "Si", "Si", "Si", "Si", "Si", "Si", "Si", "C", "C", "C", "C", "C", "C", "C", "C", "C", "Si", "Si", "Si", "Si", "Si", "Si", "Si", "Si", "Si", "C", "C", "C", "C", "C", "C", "C", "C", "C", "Si", "Si", "Si", "Si", "Si", "Si", "Si", "Si", "Si", "Ru", "Ru", "Ru", "Ru", "Ti", "Ti", "Ti", "Ti", "Ru", "Ru", "Ru", "Ru", "Ti", "Ti", "Ti", "Ti", "Ru", "Ru", "Ru", "Ru", "Ti", "Ti", "Ti", "Ti", "Ru", "Ru", "Ru", "Ru", "Ti", "Ti", "Ti", "Ti", "Ru", "Ru", "Ru", "Ru", "Ti", "Ti", "Ti", "Ti"], "cartesian_positions_angstrom": [[3.086, 0.905, -12.483], [10.01, 4.884, -12.489], [5.367, 4.875, -12.49], [7.691, 0.89, -12.603], [5.497, 7.482, -11.561], [9.884, 7.481, -11.567], [7.688, 3.688, -11.554], [3.075, 3.554, -11.453], [7.675, 6.213, -10.83], [9.974, 2.208, -10.842], [5.405, 2.207, -10.846], [12.303, 6.24, -10.849], [3.093, 0.772, -10.058], [9.904, 4.954, -10.063], [5.482, 4.942, -10.05], [7.687, 0.883, -10.108], [6.921, 3.193, -9.659], [8.459, 3.186, -9.658], [4.684, 7.064, -9.659], [0.837, 0.406, -9.659], [10.7, 7.068, -9.659], [5.321, 0.404, -9.658], [3.074, 3.551, -8.294], [10.741, 4.455, -7.526], [3.077, 1.748, -7.527], [4.64, 4.456, -7.532], [9.111, 3.486, -7.869], [1.422, 0.821, -7.87], [10.765, 6.352, -7.866], [4.733, 0.821, -7.866], [4.615, 6.354, -7.868], [6.271, 3.486, -7.867], [7.689, 6.216, -8.008], [7.691, 4.468, -7.186], [9.204, 7.091, -7.186], [6.176, 7.091, -7.186], [6.138, 1.787, -7.135], [12.304, 7.087, -7.135], [9.245, 1.787, -7.136], [7.691, 0.89, -7.698], [6.141, 1.784, -5.292], [7.69, 4.46, -5.329], [9.211, 7.094, -5.329], [9.24, 1.784, -5.293], [10.758, 4.445, -5.447], [12.304, 7.091, -5.292], [3.077, 1.767, -5.447], [4.622, 4.445, -5.447], [6.169, 7.094, -5.329], [7.69, 0.889, -4.69], [9.239, 3.568, -4.725], [10.758, 6.199, -4.725], [1.558, 0.89, -4.725], [3.076, 3.552, -4.837], [4.622, 6.198, -4.725], [4.595, 0.89, -4.725], [6.141, 3.568, -4.725], [7.69, 6.216, -4.69], [7.69, 0.888, -2.832], [9.227, 3.552, -2.832], [10.765, 6.215, -2.832], [1.538, 0.888, -2.832], [3.076, 3.552, -2.832], [4.614, 6.215, -2.832], [4.614, 0.888, -2.832], [6.152, 3.552, -2.832], [7.69, 6.215, -2.832], [0.0, 0.0, -2.209], [1.538, 2.664, -2.209], [3.076, 5.327, -2.209], [3.076, 0.0, -2.209], [4.614, 2.664, -2.209], [6.152, 5.327, -2.209], [6.152, 0.0, -2.209], [7.69, 2.664, -2.209], [9.227, 5.327, -2.209], [0.0, 0.0, -0.315], [1.538, 2.664, -0.315], [3.076, 5.327, -0.315], [3.076, 0.0, -0.315], [4.614, 2.664, -0.315], [6.152, 5.327, -0.315], [6.152, 0.0, -0.315], [7.69, 2.664, -0.315], [9.227, 5.327, -0.315], [7.69, 0.888, 0.315], [9.227, 3.552, 0.315], [10.765, 6.215, 0.315], [1.538, 0.888, 0.315], [3.076, 3.552, 0.315], [4.614, 6.215, 0.315], [4.614, 0.888, 0.315], [6.152, 3.552, 0.315], [7.69, 6.215, 0.315], [7.69, 0.888, 2.203], [9.227, 3.552, 2.203], [10.765, 6.215, 2.203], [1.538, 0.888, 2.203], [3.076, 3.552, 2.203], [4.614, 6.215, 2.203], [4.614, 0.888, 2.203], [6.152, 3.552, 2.203], [7.69, 6.215, 2.203], [6.152, 1.776, 2.826], [7.69, 4.44, 2.826], [9.227, 7.103, 2.826], [9.227, 1.776, 2.826], [10.765, 4.44, 2.826], [12.303, 7.103, 2.826], [3.076, 1.776, 2.826], [4.614, 4.44, 2.826], [6.152, 7.103, 2.826], [6.167, 1.768, 4.718], [7.682, 4.436, 4.714], [9.227, 7.085, 4.718], [9.224, 1.77, 4.733], [10.749, 4.449, 4.719], [12.3, 7.102, 4.755], [3.07, 1.773, 4.71], [4.614, 4.459, 4.718], [6.144, 7.105, 4.734], [7.702, 0.881, 5.4], [9.212, 3.552, 5.349], [10.753, 6.209, 5.403], [1.531, 0.885, 5.364], [3.069, 3.567, 5.285], [4.613, 6.232, 5.402], [4.622, 0.875, 5.284], [6.144, 3.548, 5.329], [7.682, 6.203, 5.348], [4.626, 0.863, 7.133], [3.06, 3.578, 7.134], [6.121, 3.537, 7.206], [7.667, 6.191, 7.239], [9.195, 3.546, 7.24], [1.534, 0.888, 7.274], [10.752, 6.209, 7.342], [4.613, 6.246, 7.343], [7.711, 0.876, 7.339], [4.557, 2.632, 7.706], [10.772, 2.691, 7.773], [7.713, 7.984, 7.77], [6.126, 5.294, 7.874], [7.645, 2.661, 7.871], [6.142, 0.024, 7.891], [3.091, 5.311, 7.892], [9.183, 5.302, 7.935], [0.045, 0.031, 8.067], [4.193, 2.409, 9.504], [1.869, 2.957, 9.586], [3.483, 0.138, 9.584], [6.31, 5.051, 9.75], [7.522, 2.939, 9.746], [8.714, 5.026, 9.799], [5.906, 0.14, 9.808], [3.071, 5.051, 9.812], [0.119, 0.105, 10.164], [5.447, 3.147, 11.14], [7.286, 6.75, 11.16], [9.484, 2.913, 11.15], [12.027, 6.951, 11.192], [2.638, 1.518, 11.851], [7.373, 1.549, 11.919], [5.034, 5.622, 11.922], [9.792, 5.66, 12.011], [5.053, 0.299, 12.771], [0.474, 0.272, 12.751], [2.784, 4.23, 12.754], [7.457, 4.303, 12.862], [5.066, 2.931, 13.596], [9.692, 2.963, 13.629], [7.41, 6.917, 13.647], [12.025, 6.944, 13.687], [5.078, 5.622, 14.433], [2.768, 1.602, 14.4], [9.743, 5.628, 14.459], [7.403, 1.589, 14.447], [5.096, 0.292, 15.267], [7.392, 4.27, 15.252], [0.499, 0.294, 15.289], [2.797, 4.268, 15.255], [12.019, 6.95, 16.146], [9.721, 2.948, 16.106], [7.421, 6.954, 16.129], [5.102, 2.942, 16.113], [2.829, 1.617, 16.969], [5.109, 5.616, 16.97], [7.395, 1.614, 16.975], [9.716, 5.635, 16.99], [5.107, 0.294, 17.86], [7.447, 4.271, 17.8], [0.502, 0.32, 17.788], [2.78, 4.268, 17.783], [9.721, 2.948, 18.582], [12.049, 6.945, 18.708], [5.116, 2.973, 18.699], [7.397, 6.94, 18.71]]}}], "notes_on_the_results": {"notes": ["the search could add or remove atoms at the chemical potentials given, as if from a reservoir, and the interface energy includes what that gained; had the two crystals been their only source, with pure elements left over, the same cells would give 2.63 J/m², or less if those elements reacted in turn"]}, "run_times": ["structure search with the learned potential PET-MAD, 2 runs (171 to 197 atoms): 577 to 710 s each on 16 vCPUs (Intel Xeon).", "r²SCAN relaxation in our DFT code (197 atoms): 228 s on 16 vCPUs (AMD EPYC).", "r²SCAN single point in our DFT code (197 atoms): 1,849 s on 16 vCPUs (Intel Xeon)."]}